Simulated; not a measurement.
{"material": "monolayer WSi₂N₄ on Cu₃Au(111)", "family": "contacts to monolayer semiconductors", "design": {"channel": "WSi2N4", "contact": "Cu3Au", "face": null}, "system": "monolayer WSi₂N₄ on Cu₃Au(111)", "channel": "WSi₂N₄", "contact": "Cu₃Au", "contact_structure": "L1₂", "contact_face": "(111)", "method": "One unstrained sheet on a slab of the contact, relaxed in r²SCAN+rVV10 by our DFT code, with 0.1 eV of Gaussian smearing, from a structure that the learned potential PET-MAD had chosen and relaxed. The free sheet's HSE06 band edges, with spin–orbit shifts from r²SCAN in VASP, are placed by the electrostatic potential at the sheet's innermost atoms. The values are the cells' weighted mean.", "check_against_measurements": {"summary": "Against published spectra of 18 monolayers on clean conductors (such as those of Bruix et al.), hole barriers were 0.20 eV off (root mean square, and 0.64 at worst), and the change from one channel to another 0.13 eV off, while three monolayer transistors' electron barriers (Xing et al. and Liu et al.) were 0.16 to 0.63 eV under the calculated ones. The change from one contact to another is much less sure: in those spectra it was 0.23 eV off, no better than predicting no change (0.20), and in devices, mostly of thicker flakes that were calculated as one sheet, it was 0.34 eV off against 0.42, a gain that rests on one laboratory's series, with only 5 of 14 large calculated changes measured at half their size or more. One more measured contact gave no result, as its relaxation didn't settle. A later comparison, with one spectrum each of MoSSe, WSSe, PtTe₂, phosphorene, arsenene and PbI₂ (such as that of Sakano et al.), was worse: their hole barriers were 0.38 eV off (0.73 for phosphorene), and a change of channel 0.41 eV, against 0.73 for predicting none. Beyond those, only the dichalcogenides of Mo and W, PtSe₂, InSe and GaSe were compared. The other properties, the metallic compounds and most of the other contacts weren't.", "properties": {"electron barrier": {"bar": "missed, with an error of 0.23 eV in a change of contact in spectra, against 0.20 for predicting no change, though it met the bar in devices and, over all the spectra, for a change of channel", "least_change_taken_as_resolved": "0.45 eV"}, "hole barrier": {"bar": "missed, with an error of 0.23 eV in a change of contact in spectra, against 0.20 for predicting no change, though it met the bar in devices and, over all the spectra, for a change of channel", "least_change_taken_as_resolved": "0.45 eV"}}, "failed": {"a barrier's change between two contacts, against spectra": "an error in a change of 0.23 eV, against a bar of 0.40 and 0.20 for predicting no change, though it beat that against devices"}}, "limits": "This is an ideal, clean and static contact to an undoped sheet, unlike a metal that is evaporated straight onto one. The free sheet's edges are moved rigidly, which leaves out the contact's screening of the gap and the mixing of their states. Barriers read from transistors can be far lower. Only pure Fe, Co and Ni have spin, and no charge density wave is looked for, though a contact's free top layer can relax into one. The sheet can shift one thin slab's work function by up to about 0.3 eV.", "definitions": "The electron barrier is the sheet's conduction edge less the Fermi level, and the hole barrier the Fermi level less its valence edge. The spacing is between the two facing planes of atoms. The work of separation parts the two without letting either relax.", "free_sheet": {"structure": "MoSi₂N₄ type (α₁)", "lattice_A": [2.892, 2.892], "ionisation_energy_eV": 5.548, "electron_affinity_eV": 2.854}, "values": {"electron_barrier_eV": 1.368, "hole_barrier_eV": 1.326, "work_function_of_slab_underside_eV": 5.034, "vacuum_level_change_on_adding_sheet_eV": -0.807, "rigid_work_of_separation_J_per_m2": 0.439, "spacing_between_outer_planes_A": 3.222}, "cells": [{"contact_thickness": "5 planes", "contact_strains": [-0.0082, -0.0082], "area_A2": 94.15, "weight": 0.5, "values": {"electron_barrier_eV": 1.35, "hole_barrier_eV": 1.344, "work_function_of_slab_underside_eV": 5.024, "vacuum_level_change_on_adding_sheet_eV": -0.813, "rigid_work_of_separation_J_per_m2": 0.441, "spacing_between_outer_planes_A": 3.212}, "largest_force_eV_per_A": 0.008, "structure_from_learned_potential": {"cell_A": [[-2.892, 10.018, 0.0], [-7.23, -7.513, 0.0], [0.0, 0.0, 32.748]], "symbols": ["W", "N", "Si", "N", "N", "Si", "N", "W", "N", "Si", "N", "N", "Si", "N", "W", "N", "Si", "N", "N", "Si", "N", "W", "N", "Si", "N", "N", "Si", "N", "W", "N", "Si", "N", "N", "Si", "N", "W", "N", "Si", "N", "N", "Si", "N", "W", "N", "Si", "N", "N", "Si", "N", "W", "N", "Si", "N", "N", "Si", "N", "W", "N", "Si", "N", "N", "Si", "N", "W", "N", "Si", "N", "N", "Si", "N", "W", "N", "Si", "N", "N", "Si", "N", "W", "N", "Si", "N", "N", "Si", "N", "W", "N", "Si", "N", "N", "Si", "N", "Au", "Au", "Au", "Au", "Cu", "Cu", "Cu", "Cu", "Cu", "Cu", "Cu", "Cu", "Cu", "Cu", "Cu", "Cu", "Au", "Au", "Au", "Au", "Cu", "Cu", "Cu", "Cu", "Cu", "Cu", "Cu", "Cu", "Cu", "Cu", "Cu", "Cu", "Au", "Au", "Au", "Au", "Cu", "Cu", "Cu", "Cu", "Cu", "Cu", "Cu", "Cu", "Cu", "Cu", "Cu", "Cu", "Au", "Au", "Au", "Au", "Cu", "Cu", "Cu", "Cu", "Cu", "Cu", "Cu", "Cu", "Cu", "Cu", "Cu", "Cu", "Au", "Au", "Au", "Au", "Cu", "Cu", "Cu", "Cu", "Cu", "Cu", "Cu", "Cu", "Cu", "Cu", "Cu", "Cu"], "positions_A": [[-15.764, -2.394, 22.244], [-15.765, -0.724, 23.513], [-15.765, -0.726, 25.24], [-14.318, -1.56, 25.747], [-15.765, -0.724, 20.974], [-15.763, -0.724, 19.253], [-14.317, -1.558, 18.755], [-17.211, 0.11, 22.243], [-17.211, 1.78, 23.513], [-17.211, 1.778, 25.24], [-15.764, 0.944, 25.748], [-17.21, 1.781, 20.974], [-17.208, 1.78, 19.255], [-15.762, 0.945, 18.753], [-18.656, 2.615, 22.243], [-18.656, 4.284, 23.513], [-18.656, 4.283, 25.239], [-17.21, 3.449, 25.747], [-18.656, 4.285, 20.972], [-18.655, 4.284, 19.25], [-17.212, 3.448, 18.745], [-14.317, 0.11, 22.242], [-14.319, 1.78, 23.513], [-14.319, 1.778, 25.24], [-12.872, 0.944, 25.747], [-14.316, 1.779, 20.973], [-14.316, 1.778, 19.252], [-12.868, 0.946, 18.741], [-15.764, 2.616, 22.242], [-15.764, 4.285, 23.511], [-15.765, 4.283, 25.238], [-14.318, 3.448, 25.747], [-15.766, 4.287, 20.967], [-15.764, 4.284, 19.243], [-14.317, 3.447, 18.755], [-17.21, 5.12, 22.242], [-17.21, 6.789, 23.512], [-17.211, 6.787, 25.239], [-15.764, 5.953, 25.746], [-17.209, 6.788, 20.971], [-17.21, 6.79, 19.249], [-15.765, 5.957, 18.731], [-12.872, 2.615, 22.244], [-12.874, 4.285, 23.512], [-12.873, 4.283, 25.239], [-11.427, 3.448, 25.747], [-12.872, 4.286, 20.972], [-12.872, 4.282, 19.251], [-11.426, 3.449, 18.753], [-14.319, 5.12, 22.241], [-14.319, 6.789, 23.51], [-14.319, 6.787, 25.238], [-12.873, 5.953, 25.746], [-14.319, 6.789, 20.967], [-14.317, 6.787, 19.247], [-12.875, 5.949, 18.737], [-15.764, 7.624, 22.24], [-15.765, 9.293, 23.512], [-15.765, 9.291, 25.238], [-14.318, 8.457, 25.746], [-15.761, 9.294, 20.967], [-15.76, 9.292, 19.244], [-14.313, 8.455, 18.733], [-9.98, 2.615, 22.244], [-9.981, 4.285, 23.513], [-9.981, 4.283, 25.24], [-8.534, 3.448, 25.747], [-9.98, 4.285, 20.973], [-9.979, 4.283, 19.252], [-8.533, 3.452, 18.748], [-11.426, 5.12, 22.243], [-11.428, 6.789, 23.512], [-11.427, 6.787, 25.239], [-9.981, 5.953, 25.747], [-11.428, 6.786, 20.968], [-11.426, 6.786, 19.244], [-9.977, 5.952, 18.746], [-12.872, 7.623, 22.241], [-12.873, 9.293, 23.512], [-12.873, 9.291, 25.239], [-11.426, 8.457, 25.747], [-12.874, 9.292, 20.971], [-12.869, 9.291, 19.249], [-11.423, 8.458, 18.756], [-14.318, 10.128, 22.242], [-14.319, 11.798, 23.513], [-14.319, 11.796, 25.24], [-12.872, 10.961, 25.747], [-14.318, 11.797, 20.972], [-14.315, 11.797, 19.25], [-12.869, 10.96, 18.751], [-1.442, 5.025, 15.789], [-5.045, 1.25, 15.789], [-0.001, -0.0, 15.793], [-3.624, -3.761, 15.792], [-9.452, -0.004, 15.716], [-5.8, 3.74, 15.786], [-7.977, -5.012, 15.722], [-4.385, -1.269, 15.712], [-6.832, -0.652, 15.701], [-3.214, 3.117, 15.758], [-5.383, -5.683, 15.718], [-1.8, -1.893, 15.731], [-7.574, 1.901, 15.725], [-3.974, 5.678, 15.773], [-6.141, -3.093, 15.711], [-2.511, 0.678, 15.712], [-7.953, 0.417, 13.582], [-4.338, 4.174, 13.582], [-6.507, -4.591, 13.582], [-2.892, -0.835, 13.582], [-8.676, 2.922, 13.594], [-5.061, 6.678, 13.594], [-7.23, -2.087, 13.594], [-3.615, 1.67, 13.594], [-6.145, 2.296, 13.594], [-2.53, 6.052, 13.594], [-4.699, -2.713, 13.594], [-1.084, 1.044, 13.594], [-6.868, 4.8, 13.594], [-3.253, 8.557, 13.594], [-5.422, -0.209, 13.594], [-1.807, 3.548, 13.594], [-7.23, 3.339, 11.415], [-3.615, 7.096, 11.415], [-5.784, -1.67, 11.415], [-2.169, 2.087, 11.415], [-5.061, -4.174, 11.424], [-1.446, -0.417, 11.424], [-6.507, 0.835, 11.424], [-2.892, 4.591, 11.424], [-5.422, 5.218, 11.424], [-9.037, 1.461, 11.424], [-3.976, 0.209, 11.424], [-7.591, -3.548, 11.424], [-3.253, -2.296, 11.424], [-6.868, -6.052, 11.424], [-4.699, 2.713, 11.424], [-8.314, -1.044, 11.424], [-3.615, -3.757, 9.278], [0.0, 0.0, 9.278], [-5.061, 1.252, 9.278], [-1.446, 5.009, 9.278], [-4.338, -1.252, 9.233], [-7.953, -5.009, 9.233], [-5.784, 3.757, 9.233], [-9.398, 0.0, 9.233], [-1.807, -1.878, 9.233], [-5.422, -5.635, 9.233], [-3.253, 3.13, 9.233], [-6.868, -0.626, 9.233], [-2.53, 0.626, 9.233], [-6.145, -3.13, 9.233], [-3.976, 5.635, 9.233], [-7.591, 1.878, 9.233], [-2.892, -0.835, 7.0], [-6.507, -4.591, 7.0], [-4.338, 4.174, 7.0], [-7.953, 0.417, 7.0], [-3.615, 1.67, 7.112], [-7.23, -2.087, 7.112], [-5.061, 6.678, 7.112], [-8.676, 2.922, 7.112], [-1.084, 1.044, 7.112], [-4.699, -2.713, 7.112], [-2.53, 6.052, 7.112], [-6.145, 2.296, 7.112], [-1.807, 3.548, 7.112], [-5.422, -0.209, 7.112], [-3.253, 8.557, 7.112], [-6.868, 4.8, 7.112]]}, "structure_after_dft": {"cell_A": [[-2.892, 10.018, 0.0], [-7.23, -7.513, 0.0], [0.0, 0.0, 32.748]], "symbols": ["W", "N", "Si", "N", "N", "Si", "N", "W", "N", "Si", "N", "N", "Si", "N", "W", "N", "Si", "N", "N", "Si", "N", "W", "N", "Si", "N", "N", "Si", "N", "W", "N", "Si", "N", "N", "Si", "N", "W", "N", "Si", "N", "N", "Si", "N", "W", "N", "Si", "N", "N", "Si", "N", "W", "N", "Si", "N", "N", "Si", "N", "W", "N", "Si", "N", "N", "Si", "N", "W", "N", "Si", "N", "N", "Si", "N", "W", "N", "Si", "N", "N", "Si", "N", "W", "N", "Si", "N", "N", "Si", "N", "W", "N", "Si", "N", "N", "Si", "N", "Au", "Au", "Au", "Au", "Cu", "Cu", "Cu", "Cu", "Cu", "Cu", "Cu", "Cu", "Cu", "Cu", "Cu", "Cu", "Au", "Au", "Au", "Au", "Cu", "Cu", "Cu", "Cu", "Cu", "Cu", "Cu", "Cu", "Cu", "Cu", "Cu", "Cu", "Au", "Au", "Au", "Au", "Cu", "Cu", "Cu", "Cu", "Cu", "Cu", "Cu", "Cu", "Cu", "Cu", "Cu", "Cu", "Au", "Au", "Au", "Au", "Cu", "Cu", "Cu", "Cu", "Cu", "Cu", "Cu", "Cu", "Cu", "Cu", "Cu", "Cu", "Au", "Au", "Au", "Au", "Cu", "Cu", "Cu", "Cu", "Cu", "Cu", "Cu", "Cu", "Cu", "Cu", "Cu", "Cu"], "positions_A": [[-15.776, -2.407, 22.313], [-15.776, -0.737, 23.563], [-15.776, -0.737, 25.297], [-14.33, -1.572, 25.791], [-15.776, -0.738, 21.063], [-15.776, -0.737, 19.329], [-14.33, -1.572, 18.846], [-17.222, 0.097, 22.312], [-17.222, 1.767, 23.563], [-17.222, 1.767, 25.297], [-15.776, 0.932, 25.791], [-17.221, 1.768, 21.063], [-17.221, 1.767, 19.33], [-15.776, 0.932, 18.842], [-18.668, 2.602, 22.313], [-18.668, 4.271, 23.564], [-18.668, 4.271, 25.298], [-17.222, 3.437, 25.791], [-18.668, 4.272, 21.062], [-18.668, 4.272, 19.328], [-17.224, 3.436, 18.838], [-14.33, 0.097, 22.312], [-14.33, 1.767, 23.563], [-14.33, 1.767, 25.297], [-12.884, 0.932, 25.791], [-14.329, 1.766, 21.063], [-14.33, 1.766, 19.329], [-12.883, 0.933, 18.836], [-15.776, 2.602, 22.312], [-15.776, 4.271, 23.563], [-15.776, 4.271, 25.297], [-14.33, 3.437, 25.791], [-15.777, 4.272, 21.06], [-15.777, 4.272, 19.324], [-14.33, 3.436, 18.846], [-17.222, 5.106, 22.313], [-17.221, 6.776, 23.563], [-17.222, 6.776, 25.297], [-15.776, 5.941, 25.791], [-17.221, 6.776, 21.062], [-17.222, 6.776, 19.329], [-15.776, 5.943, 18.836], [-12.884, 2.602, 22.313], [-12.884, 4.272, 23.564], [-12.884, 4.272, 25.297], [-11.438, 3.437, 25.791], [-12.884, 4.272, 21.064], [-12.885, 4.271, 19.33], [-11.439, 3.437, 18.845], [-14.33, 5.106, 22.312], [-14.33, 6.776, 23.563], [-14.33, 6.776, 25.297], [-12.884, 5.941, 25.791], [-14.33, 6.776, 21.061], [-14.33, 6.775, 19.328], [-12.886, 5.939, 18.838], [-15.776, 7.611, 22.312], [-15.776, 9.28, 23.563], [-15.776, 9.28, 25.297], [-14.33, 8.445, 25.791], [-15.774, 9.281, 21.06], [-15.774, 9.281, 19.325], [-14.328, 8.444, 18.836], [-9.992, 2.602, 22.313], [-9.992, 4.271, 23.564], [-9.992, 4.271, 25.298], [-8.546, 3.437, 25.791], [-9.992, 4.272, 21.062], [-9.992, 4.271, 19.329], [-8.546, 3.438, 18.843], [-11.438, 5.106, 22.313], [-11.438, 6.776, 23.563], [-11.438, 6.776, 25.297], [-9.992, 5.941, 25.791], [-11.438, 6.774, 21.06], [-11.438, 6.774, 19.324], [-9.991, 5.94, 18.838], [-12.884, 7.61, 22.312], [-12.884, 9.28, 23.564], [-12.884, 9.28, 25.297], [-11.438, 8.446, 25.791], [-12.884, 9.28, 21.063], [-12.884, 9.279, 19.33], [-11.438, 8.446, 18.846], [-14.33, 10.115, 22.313], [-14.33, 11.784, 23.564], [-14.33, 11.785, 25.298], [-12.884, 10.95, 25.791], [-14.33, 11.784, 21.062], [-14.33, 11.785, 19.328], [-12.884, 10.948, 18.844], [-1.448, 5.019, 15.693], [-5.051, 1.25, 15.694], [-0.001, -0.001, 15.69], [-3.623, -3.764, 15.696], [-9.444, -0.006, 15.602], [-5.813, 3.74, 15.625], [-7.985, -5.013, 15.605], [-4.378, -1.268, 15.599], [-6.836, -0.65, 15.598], [-3.221, 3.112, 15.619], [-5.393, -5.673, 15.605], [-1.792, -1.902, 15.611], [-7.576, 1.907, 15.608], [-3.974, 5.675, 15.624], [-6.142, -3.095, 15.6], [-2.515, 0.669, 15.601], [-7.953, 0.417, 13.469], [-4.338, 4.174, 13.469], [-6.507, -4.591, 13.469], [-2.892, -0.835, 13.469], [-8.676, 2.922, 13.486], [-5.061, 6.678, 13.486], [-7.23, -2.087, 13.486], [-3.615, 1.67, 13.486], [-6.145, 2.296, 13.486], [-2.53, 6.052, 13.486], [-4.699, -2.713, 13.486], [-1.084, 1.044, 13.486], [-6.868, 4.8, 13.486], [-3.253, 8.557, 13.486], [-5.422, -0.209, 13.486], [-1.807, 3.548, 13.486], [-7.23, 3.339, 11.326], [-3.615, 7.096, 11.326], [-5.784, -1.67, 11.326], [-2.169, 2.087, 11.326], [-5.061, -4.174, 11.333], [-1.446, -0.417, 11.333], [-6.507, 0.835, 11.333], [-2.892, 4.591, 11.333], [-5.422, 5.218, 11.333], [-9.037, 1.461, 11.333], [-3.976, 0.209, 11.333], [-7.591, -3.548, 11.333], [-3.253, -2.296, 11.333], [-6.868, -6.052, 11.333], [-4.699, 2.713, 11.333], [-8.314, -1.044, 11.333], [-3.615, -3.757, 9.204], [0.0, 0.0, 9.204], [-5.061, 1.252, 9.204], [-1.446, 5.009, 9.204], [-4.338, -1.252, 9.162], [-7.953, -5.009, 9.162], [-5.784, 3.757, 9.162], [-9.398, 0.0, 9.162], [-1.807, -1.878, 9.162], [-5.422, -5.635, 9.162], [-3.253, 3.13, 9.162], [-6.868, -0.626, 9.162], [-2.53, 0.626, 9.162], [-6.145, -3.13, 9.162], [-3.976, 5.635, 9.162], [-7.591, 1.878, 9.162], [-2.892, -0.835, 6.953], [-6.507, -4.591, 6.953], [-4.338, 4.174, 6.953], [-7.953, 0.417, 6.953], [-3.615, 1.67, 7.041], [-7.23, -2.087, 7.041], [-5.061, 6.678, 7.041], [-8.676, 2.922, 7.041], [-1.084, 1.044, 7.041], [-4.699, -2.713, 7.041], [-2.53, 6.052, 7.041], [-6.145, 2.296, 7.041], [-1.807, 3.548, 7.041], [-5.422, -0.209, 7.041], [-3.253, 8.557, 7.041], [-6.868, 4.8, 7.041]]}}, {"contact_thickness": "6 planes", "contact_strains": [-0.0082, -0.0082], "area_A2": 94.15, "weight": 0.5, "values": {"electron_barrier_eV": 1.386, "hole_barrier_eV": 1.308, "work_function_of_slab_underside_eV": 5.044, "vacuum_level_change_on_adding_sheet_eV": -0.802, "rigid_work_of_separation_J_per_m2": 0.437, "spacing_between_outer_planes_A": 3.232}, "largest_force_eV_per_A": 0.004, "structure_from_learned_potential": {"cell_A": [[-2.892, 10.018, 0.0], [-7.23, -7.513, 0.0], [0.0, 0.0, 34.929]], "symbols": ["W", "N", "Si", "N", "N", "Si", "N", "W", "N", "Si", "N", "N", "Si", "N", "W", "N", "Si", "N", "N", "Si", "N", "W", "N", "Si", "N", "N", "Si", "N", "W", "N", "Si", "N", "N", "Si", "N", "W", "N", "Si", "N", "N", "Si", "N", "W", "N", "Si", "N", "N", "Si", "N", "W", "N", "Si", "N", "N", "Si", "N", "W", "N", "Si", "N", "N", "Si", "N", "W", "N", "Si", "N", "N", "Si", "N", "W", "N", "Si", "N", "N", "Si", "N", "W", "N", "Si", "N", "N", "Si", "N", "W", "N", "Si", "N", "N", "Si", "N", "Au", "Au", "Au", "Au", "Cu", "Cu", "Cu", "Cu", "Cu", "Cu", "Cu", "Cu", "Cu", "Cu", "Cu", "Cu", "Au", "Au", "Au", "Au", "Cu", "Cu", "Cu", "Cu", "Cu", "Cu", "Cu", "Cu", "Cu", "Cu", "Cu", "Cu", "Au", "Au", "Au", "Au", "Cu", "Cu", "Cu", "Cu", "Cu", "Cu", "Cu", "Cu", "Cu", "Cu", "Cu", "Cu", "Au", "Au", "Au", "Au", "Cu", "Cu", "Cu", "Cu", "Cu", "Cu", "Cu", "Cu", "Cu", "Cu", "Cu", "Cu", "Au", "Au", "Au", "Au", "Cu", "Cu", "Cu", "Cu", "Cu", "Cu", "Cu", "Cu", "Cu", "Cu", "Cu", "Cu", "Au", "Au", "Au", "Au", "Cu", "Cu", "Cu", "Cu", "Cu", "Cu", "Cu", "Cu", "Cu", "Cu", "Cu", "Cu"], "positions_A": [[-10.758, -1.219, 24.424], [-10.759, 0.451, 25.694], [-10.76, 0.449, 27.421], [-9.313, -0.385, 27.928], [-10.757, 0.45, 23.153], [-10.758, 0.451, 21.432], [-9.313, -0.381, 20.914], [-12.204, 1.286, 24.426], [-12.206, 2.956, 25.695], [-12.206, 2.954, 27.422], [-10.76, 2.119, 27.928], [-12.206, 2.955, 23.156], [-12.203, 2.955, 21.435], [-10.758, 2.121, 20.938], [-13.651, 3.79, 24.425], [-13.651, 5.46, 25.694], [-13.652, 5.458, 27.421], [-12.205, 4.624, 27.929], [-13.65, 5.461, 23.156], [-13.648, 5.459, 21.436], [-12.202, 4.624, 20.935], [-9.312, 1.286, 24.423], [-9.314, 2.955, 25.694], [-9.314, 2.954, 27.42], [-7.868, 2.119, 27.928], [-9.309, 2.956, 23.149], [-9.308, 2.954, 21.426], [-7.861, 2.117, 20.914], [-10.758, 3.79, 24.424], [-10.76, 5.46, 25.694], [-10.76, 5.458, 27.421], [-9.314, 4.624, 27.929], [-10.757, 5.458, 23.155], [-10.756, 5.457, 21.434], [-9.308, 4.626, 20.923], [-12.204, 6.296, 24.424], [-12.205, 7.964, 25.694], [-12.206, 7.962, 27.42], [-10.76, 7.128, 27.929], [-12.206, 7.967, 23.15], [-12.205, 7.964, 21.426], [-10.758, 7.126, 20.938], [-7.867, 3.79, 24.425], [-7.868, 5.46, 25.695], [-7.868, 5.458, 27.422], [-6.422, 4.624, 27.929], [-7.867, 5.459, 23.154], [-7.863, 5.458, 21.432], [-6.417, 4.622, 20.933], [-9.312, 6.295, 24.425], [-9.314, 7.965, 25.694], [-9.314, 7.963, 27.421], [-7.868, 7.128, 27.929], [-9.312, 7.966, 23.154], [-9.312, 7.961, 21.432], [-7.867, 7.128, 20.935], [-10.759, 8.8, 24.423], [-10.76, 10.469, 25.692], [-10.76, 10.467, 27.42], [-9.314, 9.633, 27.928], [-10.759, 10.469, 23.149], [-10.757, 10.467, 21.429], [-9.315, 9.629, 20.918], [-4.975, 3.79, 24.425], [-4.976, 5.46, 25.695], [-4.976, 5.458, 27.421], [-3.53, 4.624, 27.929], [-4.975, 5.46, 23.154], [-4.973, 5.459, 21.432], [-3.53, 4.623, 20.927], [-6.421, 6.294, 24.426], [-6.422, 7.964, 25.695], [-6.422, 7.963, 27.422], [-4.976, 7.128, 27.929], [-6.421, 7.964, 23.155], [-6.42, 7.963, 21.434], [-4.973, 7.131, 20.932], [-7.867, 8.799, 24.425], [-7.868, 10.469, 25.694], [-7.868, 10.467, 27.421], [-6.422, 9.633, 27.929], [-7.868, 10.465, 23.15], [-7.866, 10.465, 21.427], [-6.418, 9.631, 20.928], [-9.313, 11.303, 24.423], [-9.314, 12.972, 25.694], [-9.314, 12.971, 27.421], [-7.868, 12.137, 27.929], [-9.315, 12.972, 23.153], [-9.309, 12.97, 21.432], [-7.863, 12.137, 20.939], [-1.431, 5.003, 17.974], [-5.059, 1.268, 17.974], [-0.012, -0.007, 17.976], [-3.617, -3.757, 17.978], [-9.42, -0.02, 17.964], [-5.839, 3.751, 17.9], [-7.998, -5.027, 17.89], [-4.361, -1.254, 17.907], [-6.832, -0.641, 17.947], [-3.219, 3.105, 17.886], [-5.415, -5.654, 17.911], [-1.771, -1.927, 17.899], [-7.593, 1.915, 17.96], [-3.962, 5.655, 17.908], [-6.125, -3.08, 17.897], [-2.526, 0.666, 17.891], [-7.953, 0.417, 15.762], [-4.338, 4.174, 15.762], [-6.507, -4.591, 15.762], [-2.892, -0.835, 15.762], [-8.676, 2.922, 15.778], [-5.061, 6.678, 15.778], [-7.23, -2.087, 15.778], [-3.615, 1.67, 15.778], [-6.145, 2.296, 15.778], [-2.53, 6.052, 15.778], [-4.699, -2.713, 15.778], [-1.084, 1.044, 15.778], [-6.868, 4.8, 15.778], [-3.253, 8.557, 15.778], [-5.422, -0.209, 15.778], [-1.807, 3.548, 15.778], [-7.23, 3.339, 13.602], [-3.615, 7.096, 13.602], [-5.784, -1.67, 13.602], [-2.169, 2.087, 13.602], [-5.061, -4.174, 13.6], [-1.446, -0.417, 13.6], [-6.507, 0.835, 13.6], [-2.892, 4.591, 13.6], [-5.422, 5.218, 13.6], [-9.037, 1.461, 13.6], [-3.976, 0.209, 13.6], [-7.591, -3.548, 13.6], [-3.253, -2.296, 13.6], [-6.868, -6.052, 13.6], [-4.699, 2.713, 13.6], [-8.314, -1.044, 13.6], [-3.615, -3.757, 11.422], [0.0, 0.0, 11.422], [-5.061, 1.252, 11.422], [-1.446, 5.009, 11.422], [-4.338, -1.252, 11.43], [-7.953, -5.009, 11.43], [-5.784, 3.757, 11.43], [-9.398, 0.0, 11.43], [-1.807, -1.878, 11.43], [-5.422, -5.635, 11.43], [-3.253, 3.13, 11.43], [-6.868, -0.626, 11.43], [-2.53, 0.626, 11.43], [-6.145, -3.13, 11.43], [-3.976, 5.635, 11.43], [-7.591, 1.878, 11.43], [-2.892, -0.835, 9.283], [-6.507, -4.591, 9.283], [-4.338, 4.174, 9.283], [-7.953, 0.417, 9.283], [-3.615, 1.67, 9.234], [-7.23, -2.087, 9.234], [-5.061, 6.678, 9.234], [-8.676, 2.922, 9.234], [-1.084, 1.044, 9.234], [-4.699, -2.713, 9.234], [-2.53, 6.052, 9.234], [-6.145, 2.296, 9.234], [-1.807, 3.548, 9.234], [-5.422, -0.209, 9.234], [-3.253, 8.557, 9.234], [-6.868, 4.8, 9.234], [-2.169, 2.087, 7.0], [-5.784, -1.67, 7.0], [-3.615, 7.096, 7.0], [-7.23, 3.339, 7.0], [-2.892, 4.591, 7.115], [-6.507, 0.835, 7.115], [-1.446, -0.417, 7.115], [-5.061, -4.174, 7.115], [-7.591, -3.548, 7.115], [-3.976, 0.209, 7.115], [-9.037, 1.461, 7.115], [-5.422, 5.218, 7.115], [-8.314, -1.044, 7.115], [-4.699, 2.713, 7.115], [-6.868, -6.052, 7.115], [-3.253, -2.296, 7.115]]}, "structure_after_dft": {"cell_A": [[-2.892, 10.018, 0.0], [-7.23, -7.513, 0.0], [0.0, 0.0, 34.929]], "symbols": ["W", "N", "Si", "N", "N", "Si", "N", "W", "N", "Si", "N", "N", "Si", "N", "W", "N", "Si", "N", "N", "Si", "N", "W", "N", "Si", "N", "N", "Si", "N", "W", "N", "Si", "N", "N", "Si", "N", "W", "N", "Si", "N", "N", "Si", "N", "W", "N", "Si", "N", "N", "Si", "N", "W", "N", "Si", "N", "N", "Si", "N", "W", "N", "Si", "N", "N", "Si", "N", "W", "N", "Si", "N", "N", "Si", "N", "W", "N", "Si", "N", "N", "Si", "N", "W", "N", "Si", "N", "N", "Si", "N", "W", "N", "Si", "N", "N", "Si", "N", "Au", "Au", "Au", "Au", "Cu", "Cu", "Cu", "Cu", "Cu", "Cu", "Cu", "Cu", "Cu", "Cu", "Cu", "Cu", "Au", "Au", "Au", "Au", "Cu", "Cu", "Cu", "Cu", "Cu", "Cu", "Cu", "Cu", "Cu", "Cu", "Cu", "Cu", "Au", "Au", "Au", "Au", "Cu", "Cu", "Cu", "Cu", "Cu", "Cu", "Cu", "Cu", "Cu", "Cu", "Cu", "Cu", "Au", "Au", "Au", "Au", "Cu", "Cu", "Cu", "Cu", "Cu", "Cu", "Cu", "Cu", "Cu", "Cu", "Cu", "Cu", "Au", "Au", "Au", "Au", "Cu", "Cu", "Cu", "Cu", "Cu", "Cu", "Cu", "Cu", "Cu", "Cu", "Cu", "Cu", "Au", "Au", "Au", "Au", "Cu", "Cu", "Cu", "Cu", "Cu", "Cu", "Cu", "Cu", "Cu", "Cu", "Cu", "Cu"], "positions_A": [[-10.77, -1.232, 24.49], [-10.77, 0.438, 25.741], [-10.77, 0.438, 27.475], [-9.324, -0.397, 27.969], [-10.77, 0.438, 23.24], [-10.77, 0.438, 21.506], [-9.325, -0.394, 21.013], [-12.216, 1.273, 24.49], [-12.216, 2.943, 25.741], [-12.216, 2.942, 27.475], [-10.77, 2.108, 27.969], [-12.217, 2.942, 23.24], [-12.217, 2.943, 21.506], [-10.771, 2.108, 21.022], [-13.663, 3.777, 24.49], [-13.662, 5.447, 25.741], [-13.662, 5.447, 27.475], [-12.216, 4.612, 27.969], [-13.662, 5.448, 23.24], [-13.662, 5.447, 21.506], [-12.216, 4.612, 21.019], [-9.324, 1.273, 24.49], [-9.324, 2.942, 25.741], [-9.324, 2.942, 27.475], [-7.879, 2.108, 27.969], [-9.323, 2.943, 23.237], [-9.323, 2.943, 21.501], [-7.877, 2.106, 21.013], [-10.77, 3.777, 24.49], [-10.77, 5.447, 25.741], [-10.77, 5.447, 27.475], [-9.324, 4.612, 27.969], [-10.77, 5.446, 23.24], [-10.77, 5.446, 21.506], [-9.324, 4.614, 21.012], [-12.216, 6.282, 24.489], [-12.216, 7.951, 25.741], [-12.216, 7.951, 27.475], [-10.77, 7.116, 27.969], [-12.218, 7.952, 23.236], [-12.218, 7.952, 21.5], [-10.77, 7.115, 21.022], [-7.879, 3.777, 24.49], [-7.878, 5.447, 25.741], [-7.878, 5.447, 27.476], [-6.433, 4.612, 27.969], [-7.879, 5.446, 23.239], [-7.878, 5.447, 21.505], [-6.432, 4.61, 21.02], [-9.324, 6.282, 24.49], [-9.325, 7.952, 25.741], [-9.324, 7.951, 27.475], [-7.879, 7.116, 27.969], [-9.325, 7.952, 23.24], [-9.325, 7.951, 21.506], [-7.88, 7.117, 21.021], [-10.771, 8.786, 24.49], [-10.77, 10.456, 25.74], [-10.77, 10.456, 27.475], [-9.324, 9.621, 27.969], [-10.771, 10.456, 23.238], [-10.771, 10.455, 21.505], [-9.327, 9.619, 21.014], [-4.987, 3.777, 24.49], [-4.987, 5.447, 25.741], [-4.987, 5.447, 27.475], [-3.541, 4.612, 27.969], [-4.987, 5.447, 23.239], [-4.987, 5.447, 21.505], [-3.543, 4.612, 21.013], [-6.433, 6.282, 24.49], [-6.433, 7.951, 25.741], [-6.433, 7.951, 27.476], [-4.987, 7.116, 27.969], [-6.433, 7.952, 23.239], [-6.433, 7.951, 21.505], [-4.986, 7.117, 21.02], [-7.879, 8.786, 24.49], [-7.878, 10.456, 25.741], [-7.878, 10.456, 27.475], [-6.433, 9.621, 27.969], [-7.879, 10.454, 23.237], [-7.879, 10.454, 21.5], [-6.432, 9.619, 21.013], [-9.324, 11.29, 24.489], [-9.324, 12.96, 25.741], [-9.324, 12.96, 27.475], [-7.878, 12.125, 27.969], [-9.325, 12.959, 23.24], [-9.324, 12.959, 21.506], [-7.878, 12.125, 21.022], [-1.435, 5.006, 17.85], [-5.063, 1.264, 17.85], [-0.008, -0.008, 17.851], [-3.615, -3.757, 17.845], [-9.433, -0.019, 17.778], [-5.834, 3.75, 17.759], [-7.994, -5.026, 17.755], [-4.372, -1.256, 17.763], [-6.832, -0.648, 17.776], [-3.218, 3.105, 17.754], [-5.404, -5.663, 17.765], [-1.775, -1.919, 17.759], [-7.589, 1.92, 17.778], [-3.961, 5.667, 17.763], [-6.127, -3.083, 17.757], [-2.526, 0.668, 17.756], [-7.953, 0.417, 15.638], [-4.338, 4.174, 15.638], [-6.507, -4.591, 15.638], [-2.892, -0.835, 15.638], [-8.676, 2.922, 15.652], [-5.061, 6.678, 15.652], [-7.23, -2.087, 15.652], [-3.615, 1.67, 15.652], [-6.145, 2.296, 15.652], [-2.53, 6.052, 15.652], [-4.699, -2.713, 15.652], [-1.084, 1.044, 15.652], [-6.868, 4.8, 15.652], [-3.253, 8.557, 15.652], [-5.422, -0.209, 15.652], [-1.807, 3.548, 15.652], [-7.23, 3.339, 13.503], [-3.615, 7.096, 13.503], [-5.784, -1.67, 13.503], [-2.169, 2.087, 13.503], [-5.061, -4.174, 13.498], [-1.446, -0.417, 13.498], [-6.507, 0.835, 13.498], [-2.892, 4.591, 13.498], [-5.422, 5.218, 13.498], [-9.037, 1.461, 13.498], [-3.976, 0.209, 13.498], [-7.591, -3.548, 13.498], [-3.253, -2.296, 13.498], [-6.868, -6.052, 13.498], [-4.699, 2.713, 13.498], [-8.314, -1.044, 13.498], [-3.615, -3.757, 11.339], [0.0, 0.0, 11.339], [-5.061, 1.252, 11.339], [-1.446, 5.009, 11.339], [-4.338, -1.252, 11.35], [-7.953, -5.009, 11.35], [-5.784, 3.757, 11.35], [-9.398, 0.0, 11.35], [-1.807, -1.878, 11.35], [-5.422, -5.635, 11.35], [-3.253, 3.13, 11.35], [-6.868, -0.626, 11.35], [-2.53, 0.626, 11.35], [-6.145, -3.13, 11.35], [-3.976, 5.635, 11.35], [-7.591, 1.878, 11.35], [-2.892, -0.835, 9.222], [-6.507, -4.591, 9.222], [-4.338, 4.174, 9.222], [-7.953, 0.417, 9.222], [-3.615, 1.67, 9.182], [-7.23, -2.087, 9.182], [-5.061, 6.678, 9.182], [-8.676, 2.922, 9.182], [-1.084, 1.044, 9.182], [-4.699, -2.713, 9.182], [-2.53, 6.052, 9.182], [-6.145, 2.296, 9.182], [-1.807, 3.548, 9.182], [-5.422, -0.209, 9.182], [-3.253, 8.557, 9.182], [-6.868, 4.8, 9.182], [-2.169, 2.087, 6.98], [-5.784, -1.67, 6.98], [-3.615, 7.096, 6.98], [-7.23, 3.339, 6.98], [-2.892, 4.591, 7.07], [-6.507, 0.835, 7.07], [-1.446, -0.417, 7.07], [-5.061, -4.174, 7.07], [-7.591, -3.548, 7.07], [-3.976, 0.209, 7.07], [-9.037, 1.461, 7.07], [-5.422, 5.218, 7.07], [-8.314, -1.044, 7.07], [-4.699, 2.713, 7.07], [-6.868, -6.052, 7.07], [-3.253, -2.296, 7.07]]}}], "run_times": ["starting structure from the learned potential PET-MAD, 2 runs (171 to 187 atoms): 118 to 126 s each on 16 vCPUs (AMD EPYC).", "r²SCAN+rVV10 relaxation in our DFT code, 2 runs (171 to 187 atoms): 1,149 to 1,670 s each on 60 vCPUs (AMD EPYC, Intel Xeon).", "r²SCAN+rVV10 single point in our DFT code, 2 runs (171 to 187 atoms): 538 to 767 s each on 60 vCPUs (AMD EPYC, Intel Xeon).", "r²SCAN+rVV10 single points on the whole and its two parts in our DFT code, 2 runs (171 to 187 atoms): 202 to 240 s each on 60 vCPUs (AMD EPYC)."]}